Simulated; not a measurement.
{"formula": "C8H20I4N2Pb", "space_group": "P2_1/c", "property": "refractive index and optical absorption", "method": {"name": "r²SCAN+rVV10 by independent particles, moved to HSE06's gap, without excitons, local fields, phonons or spin–orbit coupling", "program": "dft", "known_error": "In our tests on 54 crystals with direct gaps over 1.2 eV, it missed the refractive index measured below the gap by 3% on average, while Abbe numbers were about a quarter too high, and absorption near the edge was often only half the measured."}, "notes": ["Local fields would lower the index and the absorption most for light polarised perpendicular to its layers. In our tests on four layered semiconductors, that index less the one within the layers was 0.2 to 0.6 too high, so a large birefringence may be half the real one, and a small one many times too small or of the wrong sign. If p, d or f levels of Pb and I form a band edge, spin–orbit coupling mixes them, which can shrink the spread between polarisations.", "The onsets share the error of HSE06's gap. In our tests on ten halides of Tl or Pb, HSE06 without spin–orbit coupling missed the measured gap by 0.3 eV on average, either way.", "If this is a halide perovskite, its gap with the coupling is far too narrow: in our tests by 0.5 eV with germanium, and in static cubic cells by 1.1 to 2.1 with tin and 1.5 with lead.", "Coordinates of k are in the reciprocal axes of the conventional cell.", "The remaining notes are on the crystal's structure and ground state.", "Without spin–orbit coupling, the gap in r²SCAN+rVV10 of a halide of Tl or Pb is typically about 10% too narrow.", "With spin–orbit coupling a gap in r²SCAN+rVV10 is usually too narrow, so it needn't be nearer the real one than the gap without."], "caution": "Some of these results are doubtful; see the notes after them.", "structure": {"cell": {"a": 12.09, "b": 8.662, "c": 8.779, "beta": 96.49}, "sites": [["N", "4e", 0.2113, 0.0814, 0.624], ["H", "4e", 0.1275, 0.0608, 0.6184], ["H", "4e", 0.2226, 0.1898, 0.5787], ["H", "4e", 0.2101, 0.5726, 0.9396], ["H", "4e", 0.2409, 0.0834, 0.7394], ["H", "4e", 0.2751, 0.6429, 0.1169], ["H", "4e", 0.3623, 0.1057, 0.4138], ["H", "4e", 0.3768, 0.662, 0.8198], ["H", "4e", 0.4194, 0.1696, 0.6879], ["H", "4e", 0.4467, 0.7186, 0.998], ["H", "4e", 0.4703, 0.5195, 0.2209], ["Pb", "2a", 0, 0, 0], ["C", "4e", 0.2667, 0.5425, 0.0411], ["C", "4e", 0.3781, 0.0111, 0.4972], ["C", "4e", 0.4329, 0.6212, 0.9181], ["C", "4e", 0.4563, 0.0713, 0.6335], ["I", "4e", -0.0032, 0.6854, 0.187], ["I", "4e", 0.2687, 0.0229, 0.0268]], "relaxed_in": "r²SCAN+rVV10", "starting_structure": "a measured one from the Crystallography Open Database"}, "values": {"refractive_index_at_long_wavelengths": 1.98, "electronic_permittivity": 3.93, "refractive_index_at_589_nm": 2.11, "refractive_index_at_589_nm_by_polarisation": {"perpendicular to the bc plane": 2.02, "along b": 2.15, "along c": 2.16}, "birefringence_at_long_wavelengths": 0.073, "birefringence_at_589_nm": 0.136, "abbe_number": null, "onset_of_direct_absorption_at_1_per_μm_eV": 2.71, "onset_above_band_gap_eV": 0.0, "onset_of_direct_absorption_at_10_per_μm_eV": 3.33, "direct_absorption_at_589_nm_per_μm": 0, "efficiency_of_an_ideal_solar_cell_0.5_μm_thick_by_direct_absorption_percent": 8.5}, "ground_state": {"method": "r²SCAN+rVV10", "program": "dft", "energy_above_hull_meV_per_atom": 44, "magnetic_order": "none"}, "notes_on_the_results": {"notes": ["Every transition is moved up by 0.28 eV, which makes the least direct gap 2.71 eV, as in HSE06. That is also its band gap.", "The transition across r²SCAN+rVV10's least direct gap, at the zone-boundary point k = (0.5, 0, 0), is allowed: its Kane energy 2|p|²/m is 5.79 eV, as a mean over polarisations. That is summed over the 2 transitions within about 0.03 eV of the lowest.", "Some polarisation reaches 1 per μm at 2.71 eV, and at 3.51 eV all of them do, a spread of 0.79 eV. The first polarisation lies along c and the last along a, 86° apart.", "Up to 10 eV, the mean ε₂, smoothed by 0.1 eV, has peaks of 1.6 at 3.4 eV, 3.9 at 4.1 eV, 4.1 at 4.8 eV and 3.9 at 8.1 eV.", "The mean index rises by 0.1588 from 656 to 486 nm, for an Abbe number of 7.0, which doesn't count, since the crystal absorbs at or near those wavelengths.", "Sunlight (AM1.5G) offers 3.9 mA/cm² above the band gap of 2.71 eV, of which a film 500 nm thick on a mirror, with no reflection at its front, absorbs 3.8. With only the radiative loss of a perfect absorber with that gap, a film's efficiency would be 8.5%.", "Spin–orbit coupling, which is left out, narrows the least direct gap by 0.94 eV, and may move the onsets by as much. The absorption at 589 nm could then be much stronger. A solar cell's efficiency could be far from this one.", "The remaining notes are on the crystal's structure and ground state.", "The ground state's band edges weren't searched for again with spin–orbit coupling, so its gap with that may be too wide."]}, "run_times": {"this_property": ["HSE06 single point with band energies (70 atoms, 8 k-points, bands at 2 k-points): 39 s on 32 vCPUs (AMD EPYC).", "r²SCAN+rVV10 single point with independent-particle optics (70 atoms, 24 k-points, 12-point k-mesh for the optics, 343 bands, k·p interpolation between the k-points): 63 s on 16 vCPUs (AMD EPYC).", "r²SCAN+rVV10 single point with independent-particle optics (70 atoms, 24 k-points, 1 k-point for the optics, 97 empty bands): 46 s on 16 vCPUs (AMD EPYC).", "Together these used 50 vCPU-minutes."]}}